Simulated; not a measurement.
{"formula": "BiSbTe3", "space_group": "P2/m", "property": "phonon-limited carrier mobility", "of": {"carriers": "electrons"}, "method": {"name": "An attempt at the iterated Boltzmann equation with all phonons and electron–phonon matrix elements in PBEsol at the structure given, dipoles and quadrupoles included, on bands that our own script fitted to HSE06's, with spin–orbit coupling in the bands but not in the permittivities", "program": "ABINIT 10.8.3, and our DFT code for HSE06's bands", "known_error": "In our tests it found imaginary phonons in several crystals that exist at 300 K, among them halides of silver and thallium, and cubic perovskites."}, "notes": ["The mobility is the ordered model's. Order can split the bands' edges, and scattering by disorder is left out, so the disordered alloy's may be several times lower.", "Spin–orbit coupling, which the permittivities lack, can bring the bands' edges up to about 1 eV closer with so heavy an element, so the electronic permittivity may be too low.", "The remaining notes are on the crystal's structure and ground state.", "The ground state's two gaps alone don't show whether spin–orbit coupling has inverted the bands.", "Without spin–orbit coupling, the gap in r²SCAN+rVV10 of a compound of Pb, Bi or Po can be far wider than the real one, as it is in PbTe and Bi₂Te₃.", "With spin–orbit coupling a gap in r²SCAN+rVV10 is usually too narrow, unless the bands are inverted, so it needn't be nearer the real one than the gap without."], "caution": "Some of these results are doubtful; see the notes after them.", "structure": {"cell": {"a": 7.521, "b": 4.338, "c": 10.715, "beta": 103.49}, "sites": [["Bi", "2m", 0.3964, 0, 0.1946], ["Sb", "2n", 0.1015, 0.5, 0.8087], ["Te", "1a", 0, 0, 0], ["Te", "1e", 0.5, 0.5, 0], ["Te", "2m", 0.207, 0, 0.6467], ["Te", "2n", 0.2762, 0.5, 0.3593]], "relaxed_in": "r²SCAN+rVV10", "starting_structure": "an ordered model of a disordered alloy, made by putting other elements into a structure from the Materials Project or the Crystallography Open Database and relaxing it with the learned potential PET-OMat"}, "values": {"drift_mobility_300K_cm2_per_V_s": null}, "ground_state": {"method": "r²SCAN+rVV10", "program": "our DFT code", "energy_above_hull_meV_per_atom": 0, "magnetic_order": "none"}, "notes_on_the_results": {"notes": ["No value is given, since our fit of PBEsol's bands to HSE06's misses some of HSE06's levels near the edge by too much, and since the crystal's softest phonons come out imaginary or near zero between the wavevectors that were calculated, either because it is very soft or unstable, or because there are too few of those. PBEsol, which didn't relax this structure and has no long-range dispersion forces, may also be at fault for those phonons.", "The run's numbers follow all the same, and may be far off. Its mobility at 300 K came out at 340 cm²/(V s) as a mean over directions, with principal values of 130, 430 and 460. The imaginary phonons, which reach about 1.6i meV, are left out of the scattering. Real phonons near zero energy scatter too strongly, since nothing here stiffens them as the atoms' own motion would at 300 K.", "The electrons lie in one valley at the zone-boundary point k = (0, 0, 0.5) in the cell's reciprocal vectors. The band's next minimum is 0.31 eV further from the gap, in one valley at the zone-boundary point k = (0.5, 0.5, 0) in the cell's reciprocal vectors.", "Averaged over the electrons at 300 K, their conductivity mass is 0.22 mₑ as a mean over directions and their density-of-states mass 0.48 mₑ. The mobility and that conductivity mass imply that they lose their momentum every 43 fs.", "With PBEsol's gap widened by 0.17 eV, and without spin–orbit coupling, the electronic permittivity is 31.3 and the static one 87.3 as a mean over directions. The difference between their inverses, 0.02, and the polar phonons' energy set how strongly those of long wavelength scatter. The highest phonon has 19 meV. At shorter wavelengths the scattering keeps more of PBEsol's own screening.", "With a third as many wavevectors for the carriers, the mobility is 19% higher, so a finer mesh would probably lower it further.", "The mobility across the layers, which are taken as perfectly stacked, may be far too high. In the one crystal that we tested, the electrons' came out at five to seven times the measured one.", "The phonon that bends the layers is hard to interpolate, and its speed wasn't corrected, so the scattering by it may be wrong."]}, "run_times": {"this_property": ["ABINIT, PBEsol search for band valleys with its ground state (10 atoms, bands with spin–orbit coupling): 62 min on 32 vCPUs (AMD EPYC).", "ABINIT, PBEsol DFPT electron–phonon coupling with its ground state and iterative Boltzmann mobilities, completed despite a soft phonon (10 atoms, 16-point q-mesh, k-meshes up to 40×66×12 near the band edge, bands with spin–orbit coupling): 3.0 h on 60 vCPUs (AMD EPYC)."]}}